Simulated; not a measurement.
{"formula": "La4Cu3MoO12", "space_group": "P2_1/m", "property": "band gap", "method": {"name": "HSE06, without phonons or spin–orbit coupling", "program": "dft", "known_error": "In our tests on nine magnetic oxides of copper, HSE06's gap was always wider than the measured one, by 1.4 eV on average."}, "notes": ["Excitations within a partly filled d shell can absorb light far below this gap.", "Coordinates of k are in the reciprocal axes of the conventional cell.", "The remaining notes are on the crystal's structure and ground state.", "r²SCAN can choose the wrong magnetic order, or give one to a crystal that really has none."], "caution": "The crystal's structure or ground state is in some doubt; see the notes after the results.", "values": {"band_gap_eV": 3.0, "gap_type": "direct", "valence_top_at": "zone-boundary point k = (0.5, 0.5, 0)", "conduction_bottom_at": "zone-boundary point k = (0.5, 0.5, 0)", "least_direct_gap_eV": 3.0, "sizes_of_the_largest_moments_within_atomic_spheres_μB": {"Cu": 0.68, "O": 0.13}}, "structure": {"cell": {"a": 6.903, "b": 10.875, "c": 7.953, "beta": 90.03}, "sites": [["La", "4f", 0.2384, -0.0007, 0.1303], ["La", "4f", 0.2498, 0.0033, 0.6202], ["Cu", "2e", 0.4598, 0.25, 0.3668], ["Cu", "2e", 0.8905, 0.25, 0.1622], ["Cu", "2e", 0.8894, 0.25, 0.5863], ["Mo", "2e", 0.4185, 0.25, 0.8786], ["O", "2e", 0.2869, 0.25, 0.0766], ["O", "2e", 0.2868, 0.25, 0.6808], ["O", "2e", 0.6826, 0.25, 0.8762], ["O", "2e", 0.7423, 0.25, 0.3741], ["O", "4f", 0.0825, 0.5839, 0.8716], ["O", "4f", 0.0845, 0.5851, 0.3786], ["O", "4f", 0.4155, 0.0847, 0.3729], ["O", "4f", 0.4182, 0.0752, 0.8778]], "relaxed_in": "r²SCAN", "starting_structure": "a calculated one from the Materials Project"}, "ground_state": {"method": "r²SCAN", "program": "dft", "energy_above_hull_meV_per_atom": 21, "band_gap_eV": 0.94, "magnetic_order": "antiferromagnetic", "kind_of_order_is_decided_in_this_method": false}, "notes_on_the_results": {"notes": ["The conduction bands are as low at the zone-boundary point k = (0.5, 0, 0), to within 0.01 eV.", "The remaining notes are on the crystal's structure and ground state.", "The magnetic order is undecided, since the lowest states are too close to rank with confidence.", "A non-collinear magnetic order, of which none was calculated, is likely to be lower."]}, "run_times": {"this_property": ["HSE06 single point with band energies (40 atoms, 12 k-points, bands at 6 k-points, spin-polarised): 1.9 min on 32 vCPUs (AMD EPYC)."]}}